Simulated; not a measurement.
{"formula": "MoCrP", "space_group": "Pnma", "property": "Bader charges", "method": {"name": "r²SCAN, with Bader's analysis of the density", "program": "our DFT code", "known_error": "In our tests on over 100 crystals, our DFT code's and VASP's mean charges of an element differed by 0.01 e in the median, and by about 0.3 e at most, in perchlorates, where our DFT code's match a calculation with all the electrons."}, "notes": ["A Bader charge is not an oxidation state: in a salt it's usually smaller, and in an alloy it also counts how the atoms share the space.", "Our own script averages the atoms' charges, and gives any maximum of the density on a bond between two like atoms of a non-metal or metalloid to those atoms.", "Electrons between the atoms, as in an electride, count as an atom's unless the density has a maximum there.", "The remaining notes are on the crystal's structure and ground state.", "r²SCAN puts the magnetic metals Cr, Fe and Co too low in energy beside many of their compounds, so one that has been made can seem unstable, most of all where that element is among its competing phases.", "r²SCAN can give a metal moments that are too large, or that the real one lacks, and can choose the wrong order."], "structure": {"cell": {"a": 6.208, "b": 3.452, "c": 7.257}, "sites": [["Mo", "4c", 0.0325, 0.25, 0.1665], ["Cr", "4c", 0.137, 0.25, 0.5562], ["P", "4c", 0.2589, 0.25, 0.865]], "relaxed_in": "r²SCAN", "starting_structure": "a calculated one from the Alexandria database"}, "values": {"mean_charges_e": {"Mo": 0.64, "Cr": 0.69, "P": -1.33}, "mean_basin_volumes_Å3": {"Mo": 14.1, "Cr": 9.7, "P": 15.1}}, "ground_state": {"method": "r²SCAN", "program": "our DFT code", "energy_above_hull_meV_per_atom": 52, "magnetic_order": "antiferromagnetic"}, "notes_on_the_results": {"notes": ["The remaining notes are on the crystal's structure and ground state.", "Against the structure on which the magnetic orders were first compared, the lowest one's relaxation shifts atoms by up to 0.06 Å."]}, "run_times": {"this_property": ["Our DFT code, r²SCAN single point with Bader charges (12 atoms, 588 k-points, spin-polarised): 1.7 min on 16 vCPUs (Intel Xeon)."]}}